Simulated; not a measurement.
{"material": "amorphous Hf₂Ta₂O₉ on Si", "family": "amorphous insulators on silicon, germanium and other cubic channels", "design": {"channel": "Si", "host": "Ta", "guest": "Hf", "share": 0.5, "nitrogen": 0}, "what": "one cell of amorphous Hf₂Ta₂O₉", "formula": "Hf16Ta16O72", "method": "Quenched from the melt with the learned potential PET-MAD, which also gave the vibrations, and relaxed with its cell in r²SCAN (our DFT code). The gap with vibrations is from one snapshot, so its difference from the gap at rest is noisy. A gap is at Γ. It passes over one filled level for every 20 anions, and up to as many empty ones that are spread over fewer than ten atoms. The optical permittivity is from r²SCAN in VASP.", "check_against_measurements": {"summary": "This method failed its check, against internal photoemission from one group on 12 channels and photoemission from seven groups on silicon. Between channels, a change in the insulator's conduction edge over the channel's valence edge was 0.68 eV off (root mean square), where 0.5 was allowed and predicting no change gives 0.70. A change of insulator was 0.69 eV off for electrons, against 0.64, and 0.87 for holes, against 0.92. Without silica, both were about twice as far off as predicting no change. Against internal photoemission, the conduction edges of insulators other than silica lay 0.5 eV too low on silicon, on average, and 0.5 eV too high on germanium. Barriers for holes were 0.7 eV too high on average, and Al₂O₃'s and HfO₂'s on silicon 0.9 to 2.3 eV too high. Nine of the alloy channels weren't compared, SiGe among them. The channel's gap, which the barrier for electrons subtracts, is unchecked, as are the density, the permittivity and the bonds.", "properties": {}}, "caveats": ["By our own rule, a cell is partly crystallised if its cations' strongest Bragg peak is over half a perfect crystal's. Glassy ones have 0.15 to 0.4 of it, and some lie between.", "The hybrid's gaps of these glasses can miss those of real films by about 2 eV either way. Silica's is 9.9 eV against a measured 8.9 (Afanas'ev and Stesmans, 2000)."], "quench_ps": 14.1, "partly_crystallised": false, "density_g_cm3": 7.751, "optical_permittivity_zz": 4.084, "gap_ev": {"r2scan": 4.309, "hse06": 5.394, "dielectric_dependent_pbe0": 6.114, "dielectric_dependent_pbe0_with_vibrations": 5.684}, "cations": {"Hf": {"anions_around": 6.562, "median_bond_angstrom": 2.104}, "Ta": {"anions_around": 5.438, "median_bond_angstrom": 1.934}}, "largest_force_left_ev_angstrom": 0.057, "structure_from_learned_potential": {"lattice_angstrom": [[11.444, 0.0, 0.0], [0.0, 11.444, 0.0], [0.0, 0.0, 11.444]], "sites_fractional": [["Hf", 0.8072, 0.9897, 0.2881], ["O", 0.9915, 0.1772, 0.9346], ["O", 0.8484, 0.1355, 0.3933], ["Hf", 0.0141, 0.039, 0.7955], ["O", 0.3351, 0.0605, 0.6553], ["O", 0.6642, 0.8972, 0.3506], ["O", 0.8955, 0.1249, 0.1846], ["O", 0.4406, 0.3128, 0.4465], ["O", 0.0125, 0.9244, 0.1845], ["O", 0.8235, 0.3474, 0.2167], ["O", 0.5729, 0.7031, 0.4691], ["O", 0.3528, 0.3725, 0.8318], ["O", 0.4961, 0.4795, 0.1563], ["O", 0.9068, 0.3053, 0.4979], ["Ta", 0.8778, 0.5383, 0.266], ["Hf", 0.0336, 0.0727, 0.0828], ["O", 0.8979, 0.9155, 0.7389], ["O", 0.1477, 0.3664, 0.9797], ["Hf", 0.5875, 0.6224, 0.1063], ["Ta", 0.2853, 0.6689, 0.1032], ["O", 0.5764, 0.9517, 0.5667], ["Hf", 0.2667, 0.5351, 0.8335], ["Ta", 0.3516, 0.0144, 0.232], ["O", 0.9949, 0.7073, 0.5658], ["O", 0.7517, 0.1802, 0.0043], ["O", 0.4139, 0.1563, 0.2714], ["O", 0.4149, 0.8947, 0.3286], ["Ta", 0.796, 0.8707, 0.9843], ["O", 0.254, 0.2754, 0.5918], ["O", 0.0702, 0.4681, 0.5438], ["O", 0.2607, 0.0543, 0.4016], ["O", 0.3463, 0.3192, 0.0853], ["Ta", 0.2947, 0.9676, 0.9684], ["Hf", 0.9592, 0.2631, 0.3153], ["O", 0.1999, 0.5285, 0.1642], ["O", 0.2651, 0.8039, 0.0126], ["O", 0.6854, 0.6032, 0.7226], ["O", 0.8037, 0.9994, 0.5487], ["Ta", 0.5387, 0.8572, 0.4363], ["Hf", 0.6659, 0.1496, 0.8576], ["O", 0.3394, 0.1145, 0.8995], ["Hf", 0.7138, 0.631, 0.5447], ["Ta", 0.5981, 0.3365, 0.4732], ["Ta", 0.451, 0.9371, 0.7036], ["O", 0.0874, 0.2387, 0.1763], ["O", 0.1357, 0.9953, 0.923], ["Hf", 0.4765, 0.3888, 0.9697], ["O", 0.7712, 0.8929, 0.1394], ["O", 0.6389, 0.7415, 0.9717], ["Ta", 0.0602, 0.5872, 0.6534], ["Ta", 0.021, 0.3265, 0.8641], ["Hf", 0.3035, 0.2145, 0.7604], ["Ta", 0.1943, 0.3685, 0.1369], ["O", 0.1256, 0.8542, 0.4434], ["O", 0.1945, 0.7536, 0.2272], ["O", 0.9204, 0.4323, 0.9352], ["O", 0.3628, 0.8924, 0.8333], ["O", 0.4306, 0.612, 0.7854], ["O", 0.9185, 0.8928, 0.3888], ["O", 0.9525, 0.5915, 0.7762], ["O", 0.2135, 0.0321, 0.135], ["O", 0.2813, 0.3466, 0.2926], ["O", 0.7783, 0.7889, 0.5964], ["O", 0.3497, 0.5532, 0.9897], ["O", 0.6723, 0.1037, 0.2399], ["O", 0.2061, 0.639, 0.7025], ["O", 0.4221, 0.9778, 0.0903], ["Ta", 0.7177, 0.2306, 0.1554], ["O", 0.726, 0.5886, 0.1958], ["O", 0.7033, 0.96, 0.88], ["O", 0.1331, 0.613, 0.9426], ["O", 0.5671, 0.2879, 0.8602], ["O", 0.9356, 0.3119, 0.7249], ["O", 0.5666, 0.2798, 0.0977], ["O", 0.9644, 0.6811, 0.2974], ["O", 0.1032, 0.2385, 0.4263], ["O", 0.6712, 0.2237, 0.5617], ["O", 0.9439, 0.5707, 0.1091], ["O", 0.625, 0.3307, 0.3129], ["O", 0.9889, 0.1213, 0.6206], ["O", 0.4338, 0.7011, 0.1594], ["O", 0.1286, 0.4283, 0.7609], ["Hf", 0.7214, 0.9335, 0.6928], ["Ta", 0.5787, 0.6606, 0.8258], ["O", 0.001, 0.434, 0.3012], ["O", 0.782, 0.1226, 0.7332], ["O", 0.5859, 0.5296, 0.9497], ["O", 0.9225, 0.9756, 0.9659], ["Hf", 0.0675, 0.3031, 0.5993], ["O", 0.3779, 0.8543, 0.5673], ["Hf", 0.4571, 0.3336, 0.237], ["Hf", 0.2758, 0.2295, 0.4241], ["Ta", 0.9708, 0.5944, 0.9502], ["Hf", 0.2335, 0.9478, 0.5421], ["O", 0.1347, 0.1962, 0.7702], ["O", 0.1057, 0.9387, 0.662], ["O", 0.5742, 0.8157, 0.7446], ["O", 0.881, 0.7347, 0.9481], ["Hf", 0.9498, 0.8727, 0.5649], ["O", 0.5502, 0.0551, 0.7579], ["O", 0.8108, 0.561, 0.4205], ["Ta", 0.8367, 0.1662, 0.5644], ["Ta", 0.0563, 0.8116, 0.2955], ["O", 0.6166, 0.4774, 0.5406]]}, "structure_after_r2scan": {"lattice_angstrom": [[11.411, -0.142, -0.088], [-0.142, 11.494, -0.314], [-0.088, -0.314, 11.286]], "sites_fractional": [["Hf", 0.8143, 0.9905, 0.2834], ["O", 0.9867, 0.1742, 0.9402], ["O", 0.8888, 0.1188, 0.399], ["Hf", 0.0186, 0.028, 0.803], ["O", 0.3418, 0.0604, 0.6677], ["O", 0.6654, 0.8924, 0.3297], ["O", 0.8889, 0.1332, 0.1804], ["O", 0.4467, 0.3182, 0.4684], ["O", 0.9971, 0.9374, 0.197], ["O", 0.8259, 0.3516, 0.2316], ["O", 0.5824, 0.6804, 0.4393], ["O", 0.3407, 0.3786, 0.8467], ["O", 0.5045, 0.484, 0.1529], ["O", 0.914, 0.3074, 0.496], ["Ta", 0.8829, 0.5328, 0.2507], ["Hf", 0.037, 0.074, 0.0869], ["O", 0.8858, 0.9156, 0.7378], ["O", 0.1208, 0.3749, 0.0029], ["Hf", 0.5931, 0.6246, 0.1037], ["Ta", 0.3021, 0.6888, 0.1226], ["O", 0.5618, 0.916, 0.5529], ["Hf", 0.2646, 0.5424, 0.8373], ["Ta", 0.3461, 0.0199, 0.25], ["O", 0.0013, 0.7262, 0.5565], ["O", 0.7405, 0.1913, 0.0075], ["O", 0.4022, 0.1723, 0.2818], ["O", 0.4107, 0.8982, 0.3361], ["Ta", 0.7937, 0.8668, 0.9721], ["O", 0.2549, 0.2729, 0.6037], ["O", 0.0828, 0.4851, 0.5345], ["O", 0.264, 0.0619, 0.4145], ["O", 0.3325, 0.3414, 0.093], ["Ta", 0.3009, 0.975, 0.9809], ["Hf", 0.9655, 0.2571, 0.3122], ["O", 0.2144, 0.5517, 0.1739], ["O", 0.2749, 0.8098, 0.0245], ["O", 0.6875, 0.6102, 0.7156], ["O", 0.7885, 0.0032, 0.5441], ["Ta", 0.5453, 0.8349, 0.4074], ["Hf", 0.6586, 0.1443, 0.8561], ["O", 0.3435, 0.1196, 0.9169], ["Hf", 0.7206, 0.6279, 0.5317], ["Ta", 0.6081, 0.3267, 0.473], ["Ta", 0.4435, 0.9175, 0.7009], ["O", 0.0969, 0.2263, 0.183], ["O", 0.1385, 0.9992, 0.9398], ["Hf", 0.4714, 0.3831, 0.9747], ["O", 0.7688, 0.895, 0.1273], ["O", 0.6365, 0.7386, 0.9673], ["Ta", 0.062, 0.6114, 0.6418], ["Ta", 0.0289, 0.3146, 0.8663], ["Hf", 0.311, 0.2114, 0.7731], ["Ta", 0.1737, 0.392, 0.1664], ["O", 0.103, 0.8877, 0.4457], ["O", 0.1994, 0.7821, 0.2387], ["O", 0.9104, 0.421, 0.8928], ["O", 0.3647, 0.8974, 0.8419], ["O", 0.4272, 0.5971, 0.7724], ["O", 0.8947, 0.8676, 0.3795], ["O", 0.9463, 0.5904, 0.7515], ["O", 0.2116, 0.0253, 0.1497], ["O", 0.2805, 0.366, 0.308], ["O", 0.7723, 0.7897, 0.5846], ["O", 0.3513, 0.5838, 0.9933], ["O", 0.6774, 0.1083, 0.2511], ["O", 0.2055, 0.6484, 0.7128], ["O", 0.4245, 0.9903, 0.106], ["Ta", 0.7091, 0.2341, 0.1653], ["O", 0.7353, 0.5913, 0.1914], ["O", 0.6991, 0.9628, 0.8799], ["O", 0.1194, 0.61, 0.935], ["O", 0.5388, 0.2669, 0.854], ["O", 0.9495, 0.271, 0.7057], ["O", 0.5527, 0.2719, 0.1006], ["O", 0.9815, 0.6718, 0.2757], ["O", 0.1116, 0.253, 0.425], ["O", 0.6892, 0.2104, 0.5401], ["O", 0.93, 0.5458, 0.0864], ["O", 0.6191, 0.3341, 0.3084], ["O", 0.9944, 0.0728, 0.6067], ["O", 0.4563, 0.7134, 0.1832], ["O", 0.1265, 0.4194, 0.7615], ["Hf", 0.7114, 0.934, 0.6842], ["Ta", 0.5751, 0.6524, 0.8191], ["O", 0.0308, 0.4285, 0.2652], ["O", 0.7796, 0.1277, 0.7356], ["O", 0.5812, 0.5237, 0.9425], ["O", 0.9266, 0.9666, 0.9642], ["Hf", 0.0778, 0.328, 0.5926], ["O", 0.3411, 0.8468, 0.579], ["Hf", 0.4464, 0.3454, 0.236], ["Hf", 0.284, 0.2371, 0.4306], ["Ta", 0.9598, 0.5844, 0.93], ["Hf", 0.2208, 0.9623, 0.5619], ["O", 0.143, 0.1836, 0.7878], ["O", 0.1146, 0.9245, 0.6923], ["O", 0.5635, 0.8057, 0.7435], ["O", 0.875, 0.7249, 0.9416], ["Hf", 0.9385, 0.8899, 0.5575], ["O", 0.5582, 0.0395, 0.7378], ["O", 0.8284, 0.5602, 0.4105], ["Ta", 0.8554, 0.1665, 0.5751], ["Ta", 0.0485, 0.8203, 0.2958], ["O", 0.6463, 0.4655, 0.5445]]}, "run_times": ["r²SCAN and HSE06 on the channel's crystal in our DFT code (8 atoms): 26 s on 16 vCPUs (Intel Xeon).", "melt, quench and vibrations of the glass with PET-MAD, 6 runs (104 atoms): 1,534 to 1,599 s each on 4 vCPUs (AMD EPYC).", "r²SCAN relaxation of the glass in our DFT code, 6 runs (104 atoms): 231 to 659 s each on 16 vCPUs (AMD EPYC, Intel Xeon).", "levels of the glass in our DFT code, once with HSE06 and twice with dielectric-dependent PBE0, 6 runs (104 atoms): 315 to 992 s each on 16 vCPUs (AMD EPYC, Intel Xeon).", "melt and quench of the insulator on the channel with PET-MAD, 10 runs (208 atoms): 1,028 to 1,961 s each on 16 vCPUs (AMD EPYC, Intel Xeon).", "r²SCAN relaxation of the stack in our DFT code, 10 runs (208 atoms): 125 to 600 s each on 16 vCPUs (AMD EPYC, Intel Xeon)."]}